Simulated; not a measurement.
{"formula": "Ba2LaAg2TaO8", "space_group": "P4/mmm", "property": "band gap", "method": {"name": "HSE06, without phonons or spin–orbit coupling, but for the values that name the coupling", "program": "dft", "known_error": "In our tests HSE06 closed several narrow gaps, of up to 0.3 eV, and an optical one of 0.75 eV. A zero can also be false where the real crystal has a lower symmetry."}, "notes": ["The calculation keeps the crystal's symmetry, so it could miss a gap that needs orbitals or charges to order, or atoms to pair."], "caution": "The crystal's structure or ground state is in some doubt; see the notes after the results.", "structure": {"cell": {"a": 4.122, "c": 12.162}, "sites": [["Ag", "2g", 0, 0, 0.1348], ["Ba", "2h", 0.5, 0.5, 0.31], ["La", "1c", 0.5, 0.5, 0], ["Ta", "1b", 0, 0, 0.5], ["O", "2e", 0, 0.5, 0.5], ["O", "2g", 0, 0, 0.3413], ["O", "4i", 0, 0.5, 0.1265]], "relaxed_in": "r²SCAN", "starting_structure": "a calculated one from the Open Quantum Materials Database"}, "values": {"band_gap_eV": 0.0, "band_gap_with_spin_orbit_eV": 0.0}, "ground_state": {"method": "r²SCAN", "program": "dft", "energy_above_hull_meV_per_atom": 32, "band_gap_eV": 0.0, "band_gap_with_spin_orbit_eV": 0.0, "magnetic_order": "none"}, "notes_on_the_results": {"notes": ["When HSE06 is made self-consistent with spin–orbit coupling, there is still no gap.", "The remaining notes are on the crystal's structure and ground state.", "By the formula's charges, there are holes on its Ag or its anions, which r²SCAN may spread too far. So the real crystal may have moments or a gap, as most other salts with such holes do in our calculations."]}, "run_times": {"this_property": ["HSE06 single point with band energies (14 atoms, 147 k-points, bands at 6 k-points): 35 s on 16 vCPUs (AMD EPYC).", "HSE06 single point (14 atoms, 147 k-points): 30 s on 16 vCPUs (AMD EPYC).", "r²SCAN+SOC single point with band energies (14 atoms, 128 k-points, with a search for the band edges over many further k-points): 18 s on 16 vCPUs (AMD EPYC).", "HSE06+SOC single point with band energies (14 atoms, 147 k-points, bands at 2 k-points): 2.8 min on 32 vCPUs (AMD EPYC).", "Together these used 1.9 vCPU-hours."]}}